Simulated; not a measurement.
{"formula": "LiMgHf2Rh4", "space_group": "R-3m", "property": "plasma frequency and Fermi velocity", "method": {"name": "r²SCAN", "program": "The DFT code and BoltzTraP2 26.3.1", "known_error": "In our tests on 28 metals, its plasma frequencies missed the measured ones by 13% in the median and were mostly too high, most of all in the magnets Fe and FeSn, at 1.7 and 2.6 times the measured."}, "notes": ["BoltzTraP2 interpolated the bands from 512 irreducible k-points. The sums over the Fermi surface are at 300 K, without spin–orbit coupling. The plasma frequency is Drude's, unscreened. All electrons are taken to have one mean free path λ, which isn't calculated. Correlations that make electrons heavier are left out."], "values": {"plasma_frequency_eV": 4.81, "rms_fermi_velocity_1e5_m_per_s": 6.37, "resistivity_times_mean_free_path_1e-16_ohm_m2": 14.7, "lowest_plasma_frequency_eV": 4.79, "highest_plasma_frequency_eV": 4.82, "resistivity_times_mean_free_path_along_best_axis_1e-16_ohm_m2": 14.7, "resistivity_times_mean_free_path_along_worst_axis_1e-16_ohm_m2": 14.7}, "structure": {"cell": {"a": 4.43, "c": 21.713}, "sites": [["Li", "3a", 0, 0, 0], ["Mg", "3b", 0, 0, 0.5], ["Hf", "6c", 0, 0, 0.252], ["Rh", "6c", 0, 0, 0.1247], ["Rh", "6c", 0, 0, 0.3747]], "relaxed_in": "r²SCAN", "starting_structure": "a calculated one from the Alexandria database"}, "ground_state": {"method": "r²SCAN", "program": "dft", "energy_above_hull_meV_per_atom": 0, "magnetic_order": "none"}, "notes_on_the_results": {"notes": ["The plasma frequency is 4.82 eV in the ab plane and 4.79 along c, with a root mean square of 4.81. On their own k-mesh, these sums have 0.34 states per eV and atom at the Fermi level."]}, "run_times": {"this_property": ["r²SCAN single point with band energies, 2 runs (8 atoms, 392 k-points): 19 s (bands at 88 k-points) and 25 s (bands at 169 k-points) on 4 vCPUs (Intel Xeon).", "r²SCAN single point with band energies, 3 runs (8 atoms, 392 k-points): from 11 s to 13 s (both of those: bands at 320 k-points) on 16 vCPUs (Intel Xeon), summing to 36 s.", "BoltzTraP2, band interpolation and Boltzmann transport, 3 runs (8 atoms, 4 bands): from 6 s (169 irreducible k-points) to 7 s (88 irreducible k-points) on 4 vCPUs (AMD EPYC), summing to 19 s.", "Together these used 14 vCPU-minutes."]}}